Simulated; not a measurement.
{"formula": "Cs2SnI4Br2", "space_group": "C2/m", "property": "relaxed structure and formation energy", "method": {"name": "r²SCAN+rVV10", "program": "dft"}, "notes": ["A learned potential took the relaxation's first steps, and DFT finished it. No distortion of lower symmetry was looked for, except any that an order of spins or orbitals brings, so the crystal may be unstable against one.", "The values with spin–orbit coupling rest on a further run, with no atom moved. All the others leave it out.", "The hull is built from a list of measured and predicted phases of these elements, in the same method. Most of those were relaxed by a learned potential and then loosely by DFT, which in a few left the potential's cell as it was.", "The formation energy is relative to bcc Cs, grey Sn, solid I₂ and solid Br₂.", "Our list of phases has no other structure of this formula, so none was compared."], "caution": "Some of these results are doubtful; see the notes after them.", "values": {"formation_energy_eV_per_atom": -1.198, "energy_above_hull_meV_per_atom": 9, "cohesive_energy_eV_per_atom": 2.73, "band_gap_eV": 0.49, "gap_is_direct": true, "least_direct_gap_eV": 0.49, "density_g_per_cm3": 4.76, "volume_Å3_per_atom": 40.78, "magnetic_order": "none", "formation_energy_with_spin_orbit_eV_per_atom": -1.192, "band_gap_with_spin_orbit_eV": 0.46, "least_direct_gap_with_spin_orbit_eV": 0.46, "dimensions_of_bonding": 3, "is_polar": false, "nearest_neighbours_Å": {"Sn–Br": 2.65, "Sn–I": 2.86, "Cs–Br": 3.87}, "neighbours": {"Cs": "4 Br (1 at 3.87, 2 at 4.05 and 1 at 4.25 Å) and 8 I (4 at 3.98 and 4 at 4.02 Å) [CsBr₄I₈ cuboctahedron]", "Sn": "2 Br at 2.65 Å and 4 I at 2.86 Å [SnBr₂I₄ octahedron]", "I": "1 Sn at 2.86 Å and 4 Cs (2 at 3.98 and 2 at 4.02 Å)", "Br": "1 Sn at 2.65 Å and 4 Cs (1 at 3.87, 2 at 4.05 and 1 at 4.25 Å)"}, "lowest_mixture_of_other_formulas": [{"formula": "Cs2SnI6", "space_group": "Fm-3m", "share_of_atoms": 0.667, "formation_energy_eV_per_atom": -1.08, "structure_is_from": "the Materials Project"}, {"formula": "Cs2SnBr6", "space_group": "Fm-3m", "share_of_atoms": 0.333, "formation_energy_eV_per_atom": -1.459, "structure_is_from": "the Materials Project"}], "energy_above_that_mixture_meV_per_atom": 9}, "measured": ["Measured on Cs2SnI4Br2 (alloy, Fm-3m): band gap 1.4 eV (film, from diffuse reflectance spectra).", "Measured on Cs2SnI4Br2 (alloy, Fm-3m): optical gap 1.4 eV (film, UV-vis-NIR absorption edge)."], "structure": {"cell": {"a": 13.805, "b": 8.098, "c": 8.124, "beta": 126.07}, "sites": [["Cs", "4i", 0.2497, 0, 0.7597], ["Sn", "2a", 0, 0, 0], ["I", "8j", 0.0076, 0.2497, 0.2567], ["Br", "4i", 0.2372, 0, 0.2238]], "relaxed_in": "r²SCAN+rVV10", "before_relaxation": {"source": "a calculated one from the Alexandria database", "space_group": "C2/m", "cell": {"a": 14.388, "b": 8.344, "c": 8.428, "beta": 125.6}, "sites": [["Cs", "4i", 0.2495, 0, 0.7642], ["Sn", "2a", 0, 0, 0], ["I", "8j", 0.0129, 0.2451, 0.2557], ["Br", "4i", 0.2287, 0, 0.203]]}}, "notes_on_the_results": {"notes": ["With a gap as narrow as this crystal's, r²SCAN+rVV10 can put the wrong valley lowest, as it does in Ge.", "No moments survive from a start with parallel spins.", "The band gap is direct, at Γ.", "Spin–orbit coupling changes the gap by at most a third, and on average narrows the direct gaps by under a third of the least one, so the bands are taken not to be inverted by it.", "In r²SCAN+rVV10, a gap as narrow as this crystal's is often half the real one, or less."], "on_the_method": {"known_error": "On compounds with a large volume per atom in our tests, it missed measured formation enthalpies by 0.06 eV per atom and volumes by 1.7% on average. Its competing phases and elements may have used any of our builds. Put on one zero, their energies agreed within 0.13 meV per atom in nine of ten, but about one magnetic run in fifty ended in another state."}}, "run_times": {"relaxation_and_ground_state": ["The learned potential PET-MAD, first guess at the structure, which DFT may not use (9 atoms): 14 s on 4 vCPUs (AMD EPYC).", "r²SCAN+rVV10 single point, 2 runs (9 atoms, 3×3×3 k-mesh): 13 s and 24 s (spin-polarised) on 4 vCPUs (Intel Xeon).", "r²SCAN+rVV10 relaxation, 3 runs (9 atoms): from 11 s (60 k-points, 2 steps) to 18 s (60 k-points, 8 steps) on 16 vCPUs (Intel Xeon), summing to 46 s.", "r²SCAN+rVV10 single point with band energies (9 atoms, 4×4×4 k-mesh, bands at 116 k-points): 19 s on 16 vCPUs (Intel Xeon).", "r²SCAN+rVV10 single point with band energies (9 atoms, 4×4×4 k-mesh, bands at 5 k-points): 22 s on 4 vCPUs (Intel Xeon).", "r²SCAN+rVV10+SOC single point with band energies, 2 runs (9 atoms, 3×3×3 k-mesh): 15 s (bands at 10 k-points) and 21 s (with a search for the band edges over many further k-points) on 16 vCPUs (Intel Xeon).", "Together these used 32 vCPU-minutes."]}}